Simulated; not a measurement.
{"formula": "CsKZnSn", "space_group": "P2_1/m", "property": "Mössbauer parameters", "of": {"nucleus": "119Sn"}, "method": {"name": "r²SCAN", "program": "dft", "known_error": "In our tests its isomer shifts missed 27 measured ones by 0.12 mm/s on average, and its splittings were typically a quarter off, and too large for tin(II)."}, "notes": ["The parameters are for atoms at rest. Velocities are for the γ ray of 23.87 keV. The splitting has the sign of eQVzz, for the excited level's tabulated quadrupole moment Q of −132 mb (Stone, IAEA, INDC(NDS)-0833, 2021).", "The isomer shift is against CaSnO₃ or SnO₂, from the density at the nucleus by a straight line that is fitted to the measured shifts of 27 sites. How well it ranks similar crystals hasn't been tested.", "Spin–orbit coupling is left out, which can move the gradients at and beside Sn. In our tests it moved some heavy elements' by next to nothing, and Bi's in Bi₂Se₃ by over half."], "caution": "The crystal's structure or ground state is in some doubt; see the notes after the results.", "structure": {"cell": {"a": 6.553, "b": 6.469, "c": 7.899, "beta": 110.63}, "sites": [["Cs", "2e", 0.431, 0.25, 0.8286], ["K", "2e", 0.7795, 0.25, 0.5114], ["Zn", "2a", 0, 0, 0], ["Sn", "2e", 0.1754, 0.25, 0.2654]], "relaxed_in": "r²SCAN", "starting_structure": "a calculated one from the Open Quantum Materials Database"}, "values": {"sites": {"Sn": {"isomer_shift_mm_per_s": 1.97, "quadrupole_splitting_mm_per_s": 0.19, "Vzz_1e21_V_per_m2": -2.24, "asymmetry": 0.35, "Vzz_axis": "at 65° to its shortest bond (to Zn)"}}}, "ground_state": {"method": "r²SCAN", "program": "dft", "energy_above_hull_meV_per_atom": 0, "magnetic_order": "none"}, "notes_on_the_results": {"notes": ["By Löwdin's projections, Sn's valence shell holds 1.64 s and 3.81 p electrons, of which the p orbital along the axis of Vzz holds 1.31 electrons, and the two across it 1.25 each on average. These counts move charge from anions to cations, so they compare only between sites with like neighbours, and to about 0.03 electron. In our tests an imbalance of under 0.2 electron followed the gradient poorly. In a few test crystals an s electron was worth about +3.6 mm/s of shift, and a p electron −0.4.", "The remaining notes are on the crystal's structure and ground state.", "In r²SCAN, a gap as narrow as this crystal's is often half the real one, or less."]}, "run_times": {"this_property": ["r²SCAN single point with electric field gradients (8 atoms, 120 k-points): 24 s on 4 vCPUs (Intel Xeon).", "r²SCAN single point (8 atoms, 120 k-points): 29 s on 4 vCPUs (Intel Xeon).", "Together these used 3.5 vCPU-minutes."]}}